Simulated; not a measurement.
{"title": "H• breaking the last Si–N back bond of (*N)SiF₃, from the N side, on β-Si₃N₄(0001) with 6.0 F and 6.0 NH per nm² (after 2 HF)", "sort": "a radical's attack on the last back bond", "process": "chemical etching, by neutral molecules or atoms in a vacuum, with no ions, light or solvent", "equation": "(*N)SiF₃ + H(g) → *NH + SiF₃(g)", "notation": "A star marks an atom that is bound to the rest of the solid, a dot a dangling bond, and (g) one molecule or atom in the gas.", "surface": "β-Si₃N₄(0001) with 6.0 F and 6.0 NH per nm². The surface had already been through (*N)₂(*NH)SiF + HF(g) → (*N)₂SiF₂···*NH₂. Then came (*N)₂SiF₂ + HF(g) → (*N)SiF₃ + *NH. Each earlier step gave the lowest such product that a search found, whatever its barrier.", "molecules": ["H, hydrogen atom"], "series": [{"series": "A radical breaks one of a surface atom's bonds (the surface: β-Si₃N₄(0001) with 6.0 F and 6.0 NH per nm²; the site: 1; the bond: to *N (a back bond); the atom's end groups: F₃; the atom's bonds to the solid: 1; the atom that the radical attacks: its neighbour; the earlier steps: 2 × HF)", "what_changes": "the etchant", "here": "H"}, {"series": "A radical breaks one of a surface atom's bonds (the etchant: H; the surface: β-Si₃N₄(0001) with 6.0 F and 6.0 NH per nm²; the site: 1; the bond: to *N (a back bond); the atom's end groups: F₃; the atom's bonds to the solid: 1; the earlier steps: 2 × HF)", "what_changes": "the atom that the radical attacks", "here": "its neighbour"}, {"series": "A radical breaks one of a surface atom's bonds (the etchant: H; the atom's end groups: F₃; the atom's bonds to the solid: 1; the atom that the radical attacks: its neighbour; the earlier steps: 2 × HF; the kind of bond: one to the solid)", "what_changes": "the surface and its site", "here": "β-Si₃N₄(0001) with 6.0 F and 6.0 NH per nm²; site 1; (*N)SiF₃; bond to *N (a back bond)"}, {"series": "A radical breaks one of a surface atom's bonds (the etchant: H; the surface: β-Si₃N₄(0001) with 6.0 F and 6.0 NH per nm²; the site: 1; the atom's end groups at first: F; the atom that the radical attacks: its neighbour; the kind of bond: one to the solid; the earlier steps' gas: HF)", "what_changes": "the number of earlier steps on that atom", "here": "2, (*N)SiF₃, bond to *N (a back bond)"}], "method": {"slab": "The slab was cut from the bulk crystal, with five atomic planes. Its lowest layers are held at the bulk's places, and their cut bonds are capped with H. Its top was annealed with the learned potential PET-MAD-S 1.6, and r²SCAN+rVV10 then chose among several forms. For this record DFT relaxed all but the 60 held atoms of the slab's 145 (Si₄₅N₆₀H₂₉F₁₁), in a periodic cell of 13.16 by 13.16 Å at 120° (1.50 nm²) that is 22.5 Å high. The cell's sides and the held atoms' places were set beforehand, with our DFT code, another plane-wave PAW code.", "dft": "Plane-wave PAW DFT in VASP 6.6.1, with a cutoff of 500 eV, the Γ point alone, Gaussian smearing of 0.01 eV and a dipole correction. Each gas is one molecule in a box, at the same cutoff. The PAW datasets are VASP's F_GW_new, H_GW, N_GW_new and Si, whose projectors are applied in real space on slabs. Structures were converged on r²SCAN+rVV10's own forces, to 0.03 eV/Å unless a doubt says otherwise, by our optimiser, in which a learned potential only chooses the next point. Each energy is then a single point from a fresh start, with its total moment held at a whole number. Where a closed shell on a slab had orbitals that polarise easily, or a narrow gap, a start with opposed moments was tried too, and a triplet if that won, if the gap was narrow or, in r²SCAN+rVV10, if one atom had filled and empty levels close together. A molecule with a small gap was tried at other total moments. Other methods began from r²SCAN+rVV10's moments, and on a slab kept an open shell's total. The lowest state is given, and that search can miss a lower one. The values in HSE06-D3(BJ), rev-vdW-DF2 and RPBE are such single points on r²SCAN+rVV10's structures, and not those methods' own minima or saddles. RPBE has no dispersion term, so can put a state that dispersion binds, as it does a large adsorbed molecule, far too high. Short launches in RPBE start each run, seed its spins, and print the charges of r²SCAN+rVV10's orbitals, which they then hold still. Their energies and forces, of which VASP can warn, aren't used. HSE06's exact exchange is on VASP's coarser grid (PRECFOCK = Fast), which by an estimate puts about 1% of such cases off by 0.02 to 0.05 eV, or over 10% of a small value.", "search": "Paths were searched with the potential PET-MAD (PET-MAD-S 1.6, learned from r²SCAN without spin), with D3(BJ) added. From 1 choice of reacting atoms it relaxed 80 poses with the bonds half made, tried to climb from 3 of them to saddles, and drove the bonds from 26 other starts, and found 0 paths. A path, or another reaction altogether, may exist. Beside those counts, a second search from 22 new starts, with another learned potential, offered DFT no further path. Paths that begin after some other reaction were refused. The lowest product was also sought by a second search, from new starts. In a further try DFT led the etchant to the bond along 5 open lines, which PET-MAD had helped to choose. On a line, one of the etchant's atoms was held near points 0.2 Å apart while the rest relaxed roughly, and was then let go. Saddles were sought freely from the humps of any line that ended as asked. Of 5 starts, none gave the step's new bonds with no other change, and 1 took the etchant to another atom or bond.", "zero_point_terms": "They are harmonic, from the vibrations of 8 atoms at and around the reacting bonds, with all the others held. DFT's are from central differences of 0.03 Å, which soften the turning of an X–H, so that a free H₂'s or HF's reads up to about 200i cm⁻¹. "}, "known_errors": ["For five abstractions of H from silanes and germane by H or Br atoms in the gas, whose measured activation energies are 0.03 to 0.22 eV, r²SCAN+rVV10 and HSE06-D3(BJ) gave no barrier, and CCSD(T) on r²SCAN+rVV10's paths was 67% too low, so all missed our mark. The highest step of one atom's removal didn't predict the measured activation energies of eight whole etches of Si and SiO₂, and missed our mark. Three of those, all by halogens or their atoms, had a stage for which no path to a stable product was found, and the other five were off by 0.8 eV on average (about 80%). These checks, and any counts of repeated searches, are from calculations in our DFT code, another code. The quickest 26 of 28 steps that were searched afresh in both codes had the same sort of outcome, though in one a search found only a part of the path. Their r²SCAN+rVV10 barriers and other energies differed by a mean 0.018 eV (under 2%), and by at most 0.05 eV but for two reaction energies (0.13 and 0.28 eV), whose searches probably found different products. The other 2 weren't compared.", "In a random 44 steps with a whole barrier, a harder search from another seed moved that by a mean 0.04 eV (3%), and lowered no highest saddle by over 0.05 eV, but in two it found only a barrier 0.3 or 0.5 eV (5 or 48%) higher. Of eight with a partial or stray path, it lowered one by 1.05 eV (75% of those barriers' mean). Of 11 with no barrier, it gave a saddle in one. ", "Energies are electronic ones, extrapolated to no smearing, with no zero-point, thermal or entropy terms and no spin–orbit coupling. They hold for this slab and coverage, and the slab's size wasn't varied for this case.", "A surface that earlier steps prepared may not be in its lowest form. ", "So the lack of a path doesn't show that this step is hard."], "doubts": ["Semilocal DFT spreads an unpaired electron too widely, which usually lowers a radical's barriers, and can remove them."], "reacting_bonds": {"mechanism_searched": "The radical binds to N, and the bond parts. An attack on the bond's other atom is another step.", "where_the_product's_search_began": "directly", "bonds_to_form": ["N94–H146"], "bonds_to_break": ["Si85–N94"]}, "outcome": "No path for this step was found, so the barrier is unknown. The search ended thus: “The search with the potential found no path.” The product is the lowest that a separate search with the potential found, relaxed by DFT.", "values": [{"quantity": "barrier", "definition": "No path was found.", "eV": null}, {"quantity": "reaction energy", "definition": "The energy of the products apart less that of the reactants apart. It's negative where the step releases energy.", "eV": {"r²SCAN+rVV10": 0.25, "HSE06-D3(BJ)": 0.24, "rev-vdW-DF2": -0.06, "RPBE": -0.69}, "agreement": "The slab's 3 methods with dispersion disagree on the sign, and span 0.31 eV, or 124% of r²SCAN+rVV10's value. RPBE, without dispersion, has the opposite sign to r²SCAN+rVV10.", "zero_point_term_to_add_eV": {"r²SCAN+rVV10": 0.23}}], "states": {"about": "All of these are r²SCAN+rVV10's, unless a key names another method. An atom's number is its place in the cell, and a bonded neighbour is any atom within about 1.3 times the sum of the covalent radii, which at a saddle can be a mere contact. Stiff vibrations are the harmonic ones above 1300 cm⁻¹, of the atoms around the reacting bonds alone. An atom's moment is that within its Voronoi cell. A slab's gap and edges are those of the whole thin slab at its k-points, surface states and underside included, so they aren't the material's own. Where a molecule has no bound empty level, its LUMO is a state of its box. The dipole is the whole cell's, and is positive where its positive end is on top. Bader's charges are from VASP's smooth valence density, in basins that critic2 found, and in tests lay up to 0.23 e from those of our DFT code (about 6% of Si's, and 10% of H's). ", "in_order": [{"state": "the surface before the step", "is": "a minimum", "lengths_Å": {"Si85–N94": 1.7}, "bonded_neighbours_Å": {"Si85": "F133 1.57, F144 1.58, F142 1.59, N94 1.70", "N94": "Si85 1.70, Si91 1.74, Si88 1.75"}, "bader_charges_e": {"Si85": 3.23, "N94": -2.31}, "gap_eV": {"r²SCAN+rVV10": 4.62, "HSE06-D3(BJ)": 5.0}, "band_edges_from_the_vacuum_eV": {"r²SCAN+rVV10": {"highest_filled": -6.37, "lowest_empty": -1.75}, "HSE06-D3(BJ)": {"highest_filled": -7.04, "lowest_empty": -2.04}}, "dipole_e_Å": -1.03}, {"state": "the arriving gas", "is": "an atom of H", "bonded_neighbours_Å": {"H146": "none"}, "bader_charges_e": {"H146": 0.0}, "moments_muB": {"molecule": 1.0, "H146": 1.0}}, {"state": "the surface after the step", "is": "a minimum", "lengths_Å": {"N94–H146": 1.01}, "stiff_vibrations_per_cm": [3557], "bonded_neighbours_Å": {"N94": "H146 1.01, Si91 1.70, Si88 1.70", "H146": "N94 1.01"}, "bader_charges_e": {"N94": -2.01, "H146": 0.47}, "gap_eV": {"r²SCAN+rVV10": 4.6, "HSE06-D3(BJ)": 5.03}, "band_edges_from_the_vacuum_eV": {"r²SCAN+rVV10": {"highest_filled": -6.07, "lowest_empty": -1.46}, "HSE06-D3(BJ)": {"highest_filled": -6.72, "lowest_empty": -1.69}}, "dipole_e_Å": -0.77}, {"state": "the leaving gas", "is": "a molecule of SiF₃", "bonded_neighbours_Å": {"Si85": "F142 1.58, F144 1.58, F133 1.58"}, "bader_charges_e": {"Si85": 2.51}, "moments_muB": {"molecule": 1.0, "Si85": 0.77}, "homo_lumo_gap_eV": {"r²SCAN+rVV10": 3.09, "HSE06-D3(BJ)": 3.75}}]}, "structures": {"about": "Positions in Å of the reacting groups and the atoms that hold them, with the vacuum along +z. The minima and saddles are r²SCAN+rVV10's. The slab is periodic in its plane, so two bonded atoms may be printed a cell apart.", "the surface before the step": "Si85 2.02 2.91 14.82; Si88 3.96 4.07 13.03; Si91 1.16 5.18 13.02; N94 2.27 3.92 13.49; F133 0.71 3.12 15.66; F142 2.07 1.36 14.46; F144 3.23 3.06 15.83", "the surface after the step": "Si88 3.94 4.03 13.03; Si91 1.15 5.17 13.01; N94 2.27 3.94 13.31; H146 1.88 3.09 13.70"}, "notes_on_the_results": {"doubts": ["The crystal's own narrow channels run straight through the slab, to its held back. Its lowest empty level lies at its back."]}, "run_times": ["search for the lowest product with the learned potential PET-MAD and D3(BJ), 4 runs (143 to 146 atoms): 277 to 757 s each on 16 vCPUs (AMD EPYC, Intel Xeon).", "r²SCAN+rVV10 relaxation in VASP, with the learned potential PET-MAD choosing the steps (141 atoms): 564 s on 16 vCPUs (AMD EPYC).", "r²SCAN+rVV10 single point in VASP, after a rough start in RPBE, 11 runs (141 to 145 atoms): 252 to 773 s each on 32 vCPUs (AMD EPYC, Intel Xeon).", "r²SCAN+rVV10 relaxation of a molecule in VASP, with the learned potential PET-MAD choosing the steps, 4 runs (1 to 4 atoms): 103 to 772 s each on 8 vCPUs (AMD EPYC, Intel Xeon).", "r²SCAN+rVV10 single point of a molecule in VASP, after a rough start in RPBE, 4 runs (1 to 4 atoms): 94 to 398 s each on 8 vCPUs (AMD EPYC).", "r²SCAN+rVV10 relaxation in VASP, with the learned potential PET-MAD choosing the steps, 10 runs (142 to 145 atoms): 288 to 814 s each on 32 vCPUs (AMD EPYC, Intel Xeon).", "relaxations with the learned potential PET-MAD and D3(BJ) (145 atoms): 640 s on 8 vCPUs (AMD EPYC).", "search for the step's paths with the learned potential PET-MAD and D3(BJ) (146 atoms): 2,832 s on 16 vCPUs (AMD EPYC).", "starts for a second search with the learned potential PET-MAD and D3(BJ) (146 atoms): 398 s on 8 vCPUs (Intel Xeon).", "searches for saddles and their ends with a learned potential, and not DFT (146 atoms): 66 s on one shared H100.", "first guesses at the step's saddles with the learned potential PET-MAD and D3(BJ) (146 atoms): 553 s on 16 vCPUs (AMD EPYC).", "relaxations with a learned potential, and not DFT (142 atoms): 20 s on one shared H100.", "checks of the proposed structures with the learned potential PET-MAD and D3(BJ) (146 atoms): 52 s on 8 vCPUs (Intel Xeon).", "rev-vdW-DF2 single point of a molecule in VASP, after a rough start in RPBE, 2 runs (1 to 4 atoms): 72 to 278 s each on 8 vCPUs (AMD EPYC).", "RPBE single point of a molecule in VASP, after a rough start in RPBE, 2 runs (1 to 4 atoms): 32 to 124 s each on 8 vCPUs (AMD EPYC, Intel Xeon).", "HSE06-D3(BJ) single point of a molecule in VASP, after a rough start in RPBE, 2 runs (1 to 4 atoms): 55 to 286 s each on 8 vCPUs (AMD EPYC).", "rev-vdW-DF2 single point in VASP, after a rough start in RPBE, 2 runs (142 to 145 atoms): 268 to 383 s each on 16 vCPUs (AMD EPYC).", "RPBE single point in VASP, after a rough start in RPBE, 2 runs (142 to 145 atoms): 254 to 352 s each on 16 vCPUs (AMD EPYC).", "HSE06-D3(BJ) single point in VASP, after a rough start in RPBE, 2 runs (142 to 145 atoms): 451 to 582 s each on 32 vCPUs (AMD EPYC, Intel Xeon).", "r²SCAN+rVV10 force constants by finite differences in VASP, 2 runs (142 to 145 atoms): 1,752 to 4,576 s each on 32 vCPUs (AMD EPYC).", "r²SCAN+rVV10 force constants by finite differences in VASP, 2 runs (1 to 4 atoms): 307 to 1,974 s each on 8 vCPUs (AMD EPYC).", "search for open lines to the bond with the learned potential PET-MAD and D3(BJ) (146 atoms): 556 s on 16 vCPUs (AMD EPYC).", "r²SCAN+rVV10 search for a direct attack in VASP, with the learned potential PET-MAD choosing the steps, 5 runs (146 atoms): 7,308 to 12,737 s each on 32 vCPUs (AMD EPYC, Intel Xeon)."]}